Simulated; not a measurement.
{"formula": "Co2Zn", "space_group": "I4/mmm", "property": "optical response and colour of a metal", "method": {"name": "r²SCAN", "program": "dft", "known_error": "In our tests on 21 metals, its reflectance near 633 nm missed the measured one by 4 percentage points in the median, but by 19 to 28 in copper, TiN and AuAl₂, and in an earlier test by 38 in VN."}, "notes": ["The spectrum is that of independent particles, without local fields or spin–orbit coupling. The free electrons' damping isn't calculated, but taken as 0.1 eV. The transitions between bands are smeared by 0.1 eV, and their lifetimes, which would smooth peaks and dips, are left out.", "A reflectance is a flat surface's at normal incidence, and the colour is that of its mirror reflection in daylight. They and ε are means over polarisations. The film is free-standing and has that mean ε, and the sunlight is AM1.5G. The sphere is far smaller than the wavelength, and a value for a range is a mean over photon energy.", "These are the figures of the magnetic order that is given, and can change much with that order. The plasma energy and colour can be far off if the moments are false.", "The lowest plasmon is taken as the first energy at which ε₁ rises through zero with an ε₂ under 2, or under 5 if that zero is sharp. The strongest peak of energy loss can lie far higher. Over 8 eV ε₁ often grazes zero, so the plasmon can be many eV wide, and another zero could have counted. Its energy hasn't been tested against measurement.", "The remaining notes are on the crystal's structure and ground state.", "r²SCAN puts the magnetic metals Cr, Fe and Co too low in energy beside many of their compounds, so one that has been made can seem unstable, most of all where that element is among its competing phases.", "r²SCAN can give a metal moments that are too large, or that the real one lacks, and can choose the wrong order."], "caution": "The crystal's structure or ground state is in some doubt; see the notes after the results.", "structure": {"cell": {"a": 2.588, "c": 10.355}, "sites": [["Co", "4e", 0, 0, 0.3253], ["Zn", "2a", 0, 0, 0]], "relaxed_in": "r²SCAN", "starting_structure": "a calculated one from the Alexandria database"}, "values": {"unscreened_plasma_energy_of_free_electrons_eV": 6.95, "least_unscreened_plasma_energy_over_polarisations_eV": 6.27, "polarisation_of_plasmon_and_onset": "across c", "lowest_plasmon_eV": 13.02, "interband_onset_eV": null, "reflectance_percent": {"450 nm": 55, "550 nm": 68, "633 nm": 67, "650 nm": 65}, "permittivity_at_633_nm": {"ε1": -11, "ε2": 25}, "interband_ε2": {"0.5 eV": 49, "0.75 eV": 28, "1 eV": 19, "1.25 eV": 20, "1.5 eV": 24, "2 eV": 23, "3 eV": 9.8, "5 eV": 7.0}, "plasmonic_quality_−ε1/ε2_at_633_nm": 0.45, "colour_CIELAB": {"L*": 85, "a*": -2, "b*": 10, "C*": 10}, "sunlight_absorbed_by_an_opaque_piece_percent": 31, "daylight_through_a_10_nm_film_percent": 24, "width_of_hyperbolic_range_eV": 0.0, "absorption_of_a_small_sphere_in_water_um2_per_um3": {"400 to 700 nm": 19, "700 to 1350 nm": 4.8}, "mean_interband_ε2_from_800_to_2500_nm": 26}, "ground_state": {"method": "r²SCAN", "program": "dft", "energy_above_hull_meV_per_atom": 50, "magnetic_order": "ferromagnetic"}, "notes_on_the_results": {"notes": ["The free electrons' plasma energy is 6.95 eV (7.3 across c and 6.3 along c). The plasmon is given for light polarised across c, where the crystal conducts best. That polarisation's ε₁ first rises through zero at 4.55 eV, but with an ε₂ of 6.9 that is too damped to count as a plasmon. The lowest zero that is sharp, or has little loss, is the plasmon at 13.02 eV.", "Up to 8 eV, the mean ε₂ of the transitions between bands has local peaks of 25 at 1.7 eV and 8.9 at 5.7 eV. For light polarised across c, the ε₂ of the transitions between bands is already over 1 at 0.3 eV, the lowest energy that is looked at, so no onset is given. A clear window, in which it stays under 1 just above the plasmon, is looked for only where the plasmon lies under 5 eV.", "Between 0.5 and 5 eV, a small sphere of it in water absorbs with its most prominent peak at 3.12 eV, where its cross-section for each volume is 34 μm² per μm³ and ε is −2.3 + 8.8i for the polarisation that absorbs most. By 5 eV that cross-section has risen further, to 65. The sphere's plasmon needs ε₁ near −3.5 and a small ε₂.", "From 4.55 eV to 5.59 eV, ε₁ is negative for one polarisation and positive for another. But to count as hyperbolic it has to be larger in size than ε₂ in both, and no such range is 0.05 eV wide. Within that stretch it comes nearest at 5.36 eV, where ε is 0.78 + 8.0i across c and −0.98 + 6.4i along c.", "The remaining notes are on the crystal's structure and ground state.", "Learned potentials relaxed some other structures of this formula and put them higher, and DFT didn't calculate them, so one may still be lower."]}, "run_times": {"this_property": ["r²SCAN single point with independent-particle optics (3 atoms, 6,400 k-points, 3,200-point k-mesh for the optics, 49 bands, k·p interpolation between the k-points, spin-polarised): 1.7 min on 4 vCPUs (AMD EPYC)."]}}